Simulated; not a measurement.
{"formula": "Na3Tl2AcO6", "space_group": "C2/m", "property": "band gap", "method": {"name": "HSE06, without phonons or spin–orbit coupling, but for the values that name the coupling", "program": "dft", "known_error": "In our tests on 150 semiconductors to which it gave 1 to 4 eV, HSE06 missed the measured gap by 0.3 eV on average, and was up to about 1 eV too narrow in ionic ones."}, "notes": ["The change that spin–orbit coupling makes to the gap is from HSE06 made self-consistent with it.", "In our tests on 16 gaps under 4 eV, HSE06 with the coupling was 0.2 eV narrower than measured on average, and it can be 1 eV narrower in an ionic crystal.", "Coordinates of k are in the reciprocal axes of the conventional cell."], "structure": {"cell": {"a": 15.124, "b": 3.52, "c": 6.874, "beta": 102.91}, "sites": [["Na", "2a", 0, 0, 0], ["Na", "4i", 0.3246, 0, 0.6731], ["Tl", "4i", 0.3313, 0, 0.1592], ["Ac", "2c", 0, 0, 0.5], ["O", "4i", 0.1688, 0, 0.6097], ["O", "4i", 0.1756, 0, 0.0677], ["O", "4i", 0.4898, 0, 0.2414]], "relaxed_in": "r²SCAN", "starting_structure": "a calculated one from the Alexandria database"}, "values": {"band_gap_eV": 1.82, "gap_type": "indirect", "valence_top_at": "zone-boundary point k = (0.5, 0.5, −0.5)", "conduction_bottom_at": "Γ", "least_direct_gap_eV": 2.13, "least_direct_gap_at": "Γ", "band_gap_with_spin_orbit_eV": 1.68, "least_direct_gap_with_spin_orbit_eV": 2.1}, "ground_state": {"method": "r²SCAN", "program": "dft", "energy_above_hull_meV_per_atom": 68, "band_gap_eV": 0.93, "band_gap_with_spin_orbit_eV": 0.8, "magnetic_order": "none"}, "run_times": {"this_property": ["HSE06 single point with band energies, 2 runs (12 atoms): 10 s (25 k-points, bands at 1 k-point) and 50 s (96 k-points, bands at 6 k-points) on 16 vCPUs (Intel Xeon).", "HSE06+SOC single point with band energies (12 atoms, 25 k-points, bands at 1 k-point): 3.1 min on 32 vCPUs (Intel Xeon).", "Together these used 1.9 vCPU-hours."]}}